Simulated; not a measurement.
{"formula": "Ag2Sn2Te3", "space_group": "P2_1/c", "property": "band gap", "method": {"name": "HSE06, without phonons or spin–orbit coupling, but for the values that name the coupling", "program": "dft", "known_error": "In our tests HSE06 closed several narrow gaps, of up to 0.3 eV, and an optical one of 0.75 eV. A zero can also be false where the real crystal has a lower symmetry."}, "notes": ["The calculation keeps the crystal's symmetry, so it could miss a gap that needs orbitals or charges to order, or atoms to pair.", "The remaining notes are on the crystal's structure and ground state.", "r²SCAN+rVV10 puts Cu's and Ag's filled d levels too high, so such a compound's gap is typically 0.6 to 1.1 eV too narrow, and can close."], "values": {"band_gap_eV": 0.0, "band_gap_with_spin_orbit_eV": 0.0}, "structure": {"cell": {"a": 6.753, "b": 8.701, "c": 7.763, "beta": 117.31}, "sites": [["Ag", "4e", 0.4363, 0.1338, 0.0632], ["Sn", "4e", 0.1346, 0.6799, 0.875], ["Te", "2a", 0, 0, 0], ["Te", "4e", 0.3095, 0.0868, 0.6527]], "relaxed_in": "r²SCAN+rVV10", "starting_structure": "a calculated one from the Alexandria database"}, "ground_state": {"method": "r²SCAN+rVV10", "program": "dft", "energy_above_hull_meV_per_atom": 103, "band_gap_eV": 0.0, "band_gap_with_spin_orbit_eV": 0.0, "magnetic_order": "none"}, "notes_on_the_results": {"notes": ["The valence and conduction bands overlap, by at least 0.35 eV.", "When HSE06 is made self-consistent with spin–orbit coupling, any gap is still under 0.05 eV."]}, "run_times": {"this_property": ["HSE06 single point with band energies (14 atoms, 40 k-points, bands at 5 k-points): 3.2 min on 32 vCPUs (Intel Xeon).", "HSE06 single point (14 atoms, 40 k-points): 73 s on 32 vCPUs (AMD EPYC).", "HSE06+SOC single point with band energies (14 atoms, 40 k-points, bands at 2 k-points): 2.9 h on 16 vCPUs (AMD EPYC).", "Together these used 49 vCPU-hours."]}}